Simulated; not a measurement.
{"material": "amorphous Hf₅₂Al₃₁Si₁₇ oxide", "nominal_atomic_percent": {"Al": 10.9, "Hf": 18.28, "O": 64.85, "Si": 5.98}, "how_its_cells_were_made": "The learned potential PET-MAD-S 1.6 cooled 6 melts of about 99 atoms (starting temperature 3900 to 4500 K) at 86 to 99 K/ps, with its pressure corrected to DFT's, to 45% of their starting temperature, and then to 300 K in a few ps. VASP, in r²SCAN+rVV10 without spin, then relaxed each glass's atoms and volume at 0 K. Springs kept the hot anions from pairing. So fast a quench leaves more disorder than a real glass has, and the composition may really crystallise or unmix.", "cell": "Number 6 of 6. One cell's values scatter about the glass's.", "atoms_in_the_cell": {"Al": 10, "Hf": 18, "O": 63, "Si": 6}, "structure": {"method": "A learned potential's quench, last relaxed in r²SCAN+rVV10 by our DFT code.", "cubic_cell_side_angstrom": 10.425, "positions_angstrom": {"Al": [[0.44, 0.64, 4.48], [0.4, 3.73, 3.74], [1.85, 3.98, 1.22], [3.59, 1.95, 0.96], [0.67, 8.96, 9.62], [2.76, 5.74, 3.66], [1.09, 8.23, 3.06], [2.95, 9.73, 1.04], [5.38, 6.5, 5.9], [6.36, 8.55, 7.7]], "Hf": [[6.85, 1.6, 0.99], [0.18, 1.55, 0.96], [4.95, 5.27, 8.57], [5.48, 7.53, 3.35], [2.7, 3.12, 6.06], [1.84, 1.26, 8.78], [8.27, 6.91, 9.53], [2.88, 6.62, 0.6], [3.4, 10.32, 4.31], [3.35, 8.55, 7.71], [8.29, 8.56, 5.57], [5.07, 1.3, 8.69], [8.65, 5.53, 6.86], [1.5, 5.71, 8.39], [8.45, 6.56, 3.0], [8.67, 0.27, 8.56], [5.37, 4.49, 1.81], [8.73, 9.94, 2.69]], "O": [[9.57, 0.99, 6.9], [4.81, 5.31, 0.07], [5.66, 3.15, 7.7], [5.13, 7.14, 7.51], [3.54, 0.61, 9.94], [3.23, 0.68, 2.13], [8.65, 6.42, 4.96], [10.2, 2.52, 4.93], [7.53, 9.77, 7.07], [6.92, 2.65, 5.16], [8.71, 5.93, 0.91], [3.48, 9.18, 5.92], [0.29, 5.54, 6.33], [10.34, 0.72, 2.76], [6.21, 7.9, 5.34], [7.36, 3.69, 1.18], [8.67, 0.61, 0.87], [5.14, 2.41, 0.09], [1.44, 9.61, 4.04], [10.29, 1.22, 9.31], [4.12, 8.52, 0.19], [0.98, 2.92, 2.34], [2.02, 7.16, 6.93], [7.3, 0.92, 3.06], [3.14, 4.58, 7.53], [9.74, 5.92, 8.59], [1.44, 6.95, 4.29], [5.94, 10.25, 0.84], [7.57, 8.39, 3.49], [9.36, 8.88, 9.33], [9.23, 10.12, 4.64], [8.8, 3.56, 6.99], [7.83, 7.37, 7.38], [3.52, 3.58, 1.76], [5.04, 9.77, 8.06], [1.92, 4.32, 4.51], [5.13, 0.83, 4.68], [1.73, 9.68, 8.31], [3.37, 6.65, 8.96], [4.15, 6.32, 4.73], [0.97, 2.82, 7.34], [7.09, 1.25, 9.25], [2.22, 8.21, 1.75], [9.39, 4.57, 2.88], [1.25, 10.16, 0.39], [4.13, 6.15, 2.36], [6.64, 5.66, 3.04], [4.29, 8.98, 3.11], [10.21, 8.17, 6.07], [6.4, 5.08, 6.25], [6.67, 8.38, 9.48], [3.39, 1.74, 7.56], [1.96, 2.38, 0.11], [7.01, 5.53, 8.89], [1.75, 5.56, 2.11], [9.85, 8.11, 2.49], [1.95, 4.9, 10.14], [4.51, 3.48, 5.34], [6.35, 7.67, 1.42], [5.67, 2.6, 2.69], [2.06, 1.4, 5.05], [1.24, 7.35, 9.81], [9.82, 3.41, 0.43]], "Si": [[6.21, 1.75, 3.97], [5.74, 8.73, 0.38], [8.86, 4.33, 1.28], [0.84, 7.01, 5.82], [5.92, 3.5, 6.12], [9.94, 2.51, 6.59]]}}, "density": {"method": "The volume that VASP's r²SCAN+rVV10 gave after the learned potential's quench.", "known_error": "It was 4% from the measured density (root mean square) in 45 oxide glasses and dense films.", "g_per_cm3": 6.83}, "thermal_conductivity": {"method": "Calculated by the harmonic theory of Allen and Feldman, in r²SCAN+rVV10 without spin, by our plane-wave PAW DFT code. That relaxed the cell's atoms again at its volume, to 0.003 eV/Å, and found its force constants by perturbation theory, at 500 eV and Γ. They were interpolated to 4×4×4 wavevectors, with the long-ranged forces of the Born charges. A mode's diffusivity sums its couplings to the others by the heat flux, and we gave that sum's delta function a Gaussian's standard deviation of 1.3 meV, which is four spacings of the lower half of the modes. The modes have Bose–Einstein statistics, and the structure is frozen at every temperature. Anharmonicity, the long free paths of sound waves, any electrons' heat and a film's interfaces are left out.", "known_error": "It usually reads low, and it failed its check on films. For about 55 bulk oxide glasses at room temperature, it gave a median 0.8 of the measured value, and 0.65 to 1.1 for eight in ten. About a quarter of those were measured as diffusivities, which we multiplied by our own heat capacities. For 19 oxide and nitride films the median was 0.8 too, but that range was 0.5 to 1.6, and it predicted the changes between one laboratory's films no better than assuming none. In–Zn and In–Ga–Zn oxides read 0.45 to 0.75, and no oxide of Hf or Zr could be checked. Other temperatures are nearly unchecked, and the cold values can be much lower still, as Si₃N₄'s was at 100 K.", "at_300_k_w_per_m_k": 0.808, "along_x_y_and_z_at_300_k_w_per_m_k": [0.858, 0.794, 0.771], "by_temperature_w_per_m_k": {"100 K": 0.364, "150 K": 0.524, "200 K": 0.647, "250 K": 0.74, "300 K": 0.808, "400 K": 0.896, "500 K": 0.947, "600 K": 0.978}}, "dielectric_response": {"method": "Perturbation theory in r²SCAN+rVV10 by our DFT code, on a shifted 2×2×2 mesh, with the ions' part from the harmonic modes at Γ. One soft mode can dominate that part in a cell.", "known_error": "These weren't themselves checked against measurements. In 356 oxide cells both constants were a median 2% above those of a method in VASP, whose static constant erred by about 25% against measured oxides. That one was 1.6 to 1.8 times too high for five of nine films with much La or Zr, and only 0.4 to 0.6 of the four highest measured constants, those of Nb₂O₅, SrTa₂O₆, LaLuO₃ and a bismuth borate.", "electronic_dielectric_constant": 3.66, "static_dielectric_constant": 13.6, "mean_born_charges_e": {"Al": 2.98, "Hf": 4.84, "O": -2.19, "Si": 3.48}}, "run_times": ["r²SCAN+rVV10 relaxation, perturbation theory with a field and Allen–Feldman sums in our DFT code (97 atoms): 485 s on 16 vCPUs (AMD EPYC)."]}